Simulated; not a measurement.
{"formula": "CuInGa4Te8", "space_group": "P-42m", "property": "lattice thermal conductivity", "of": {"temperature_K": 600}, "method": {"name": "the phonons' Boltzmann equation with three-phonon, four-phonon and isotope scattering, and wave-like tunnelling between branches, on forces from r²SCAN+rVV10", "program": "The DFT code, phono3py 4.13 and FourPhonon 1.3, with our own scripts for the force constants", "known_error": "In our test of r²SCAN near 300 K on 44 crystals that are bonded in three dimensions, it lay typically 13% above single crystals' measured values and 50% above polycrystals', and one in ten was off by a factor of 2."}, "notes": ["In and Ga are ordered here on sites with like surroundings, over which a real sample may mix them at random. The conductivity is the ordered model's. Scattering by disorder is left out, so the disordered alloy's may be several times lower, above all where it mixes unlike masses.", "The conductivity is a mean over directions, for the perfect lattice as it is at 0 K, whether or not that survives to this temperature.", "The force constants were fitted to the forces in 100 randomly displaced supercells, with Born charges found by perturbation theory with r²SCAN.", "The strongest bonds set the cubic forces' share, which says little of a loosely held atom.", "The carriers' medians are weighted by the heat that each mode carries, and that of the free path needn't be the product of the other two. These medians follow whichever modes still carry the heat, so more scattering can raise them.", "Branches are counted from the lowest at each wavevector.", "The phonons' mesh has 605 wavevectors, and a listed mode's share of the heat is that of all its equivalent wavevectors together. The modes nearest Γ also stand for the longer waves that the mesh misses, so their shares, and those of the lowest frequencies, depend on the mesh. The four-phonon rates are sampled at random, so the lifetime and share of a mode that is scattered mostly that way can be far off.", "Tunnelling between branches is in the conductivity, and is left out of the shares of the heat and of the medians.", "An element's sites are numbered in the order in which the structure lists them.", "Wavevectors q are in the reciprocal axes of the conventional cell.", "The values leave out spin–orbit coupling.", "The remaining notes are on the crystal's structure and ground state.", "r²SCAN+rVV10 puts Cu's and Ag's filled d levels too high, so such a compound's gap is typically 0.6 to 1.1 eV too narrow, and can close.", "With spin–orbit coupling a gap in r²SCAN+rVV10 is usually too narrow, so it needn't be nearer the real one than the gap without."], "structure": {"cell": {"a": 5.932, "c": 12.141}, "sites": [["Cu", "1a", 0, 0, 0], ["In", "1b", 0.5, 0.5, 0.5], ["Ga", "4m", 0, 0.5, 0.2377], ["Te", "4n", 0.2207, 0.2207, 0.3743], ["Te", "4n", 0.2622, 0.2622, 0.8902]], "relaxed_in": "r²SCAN+rVV10", "starting_structure": "a calculated one, made by putting other elements into a structure from the Materials Project or the Crystallography Open Database and relaxing it with the learned potential PET-OMat"}, "values": {"conductivity_W_per_m_K": 2.1, "conductivity_by_axis_W_per_m_K": {"a": 2.3, "b": 2.3, "c": 1.6}, "isotopically_pure_conductivity_W_per_m_K": 2.1, "conductivity_in_100_nm_grains_W_per_m_K": 1.5, "conductivity_by_axis_within_one_100_nm_grain_W_per_m_K": {"a": 1.7, "b": 1.7, "c": 1.0}, "frequency_below_which_heat_is_carried_in_100_nm_grains_cm-1": {"50%": 36, "90%": 69}, "percent_of_heat_by_the_lowest_three_branches_in_100_nm_grains": 57, "lattice_thermal_diffusivity_mm2_per_s": 1.5, "isochoric_heat_capacity_MJ_per_m3_K": 1.34, "heat_carriers": {"median_free_path_nm": 32, "median_speed_km_per_s": 1.6, "median_lifetime_ps": 18, "percent_of_heat_capacity_that_carries_half_the_heat": 1.4}, "frequency_below_which_heat_is_carried_cm-1": {"50%": 32, "90%": 64}, "percent_of_heat_by_frequency_cm-1": {"0 to 20": 25, "20 to 30": 21, "30 to 40": 22, "40 to 50": 12, "50 to 60": 6, "60 to 70": 7, "70 to 80": 2, "over 80": 4}, "percent_of_heat_by_branch": {"1": 26, "2": 20, "3": 21, "4": 7, "5": 5, "6": 2, "7 to 42": 19}, "modes_that_carry_the_most_heat": [{"branch": 3, "at": "q = (1/11, 0, 0)", "equivalent_wavevectors": 4, "frequency_cm-1": 16, "speed_km_per_s": 3.1, "lifetime_ps": 62, "percent_of_heat": 3.5}, {"branch": 3, "at": "q = (1/11, 0, 1/5)", "equivalent_wavevectors": 8, "frequency_cm-1": 25, "speed_km_per_s": 3.1, "lifetime_ps": 30, "percent_of_heat": 3.0}, {"branch": 1, "at": "q = (1/11, 0, 1/5)", "equivalent_wavevectors": 8, "frequency_cm-1": 11, "speed_km_per_s": 1.5, "lifetime_ps": 110, "percent_of_heat": 2.6}, {"branch": 1, "at": "q = (1/11, 0, 0)", "equivalent_wavevectors": 4, "frequency_cm-1": 10, "speed_km_per_s": 2.1, "lifetime_ps": 97, "percent_of_heat": 2.5}, {"branch": 3, "at": "q = (0, 0, 1/5)", "equivalent_wavevectors": 2, "frequency_cm-1": 16, "speed_km_per_s": 2.9, "lifetime_ps": 72, "percent_of_heat": 2.0}, {"branch": 2, "at": "q = (1/11, 0, 0)", "equivalent_wavevectors": 4, "frequency_cm-1": 12, "speed_km_per_s": 2.3, "lifetime_ps": 66, "percent_of_heat": 2.0}, {"branch": 3, "at": "q = (1/11, 1/11, 0)", "equivalent_wavevectors": 4, "frequency_cm-1": 27, "speed_km_per_s": 3.4, "lifetime_ps": 30, "percent_of_heat": 1.8}, {"branch": 3, "at": "q = (1/11, 1/11, 1/5)", "equivalent_wavevectors": 8, "frequency_cm-1": 32, "speed_km_per_s": 3.3, "lifetime_ps": 17, "percent_of_heat": 1.7}], "heat_capacity_weighted_anharmonic_linewidth_percent_of_frequency": 3.1, "that_linewidth_without_four_phonon_scattering_percent": 1.5, "cubic_forces_at_classical_thermal_displacements_percent_of_harmonic": 28, "four_phonon_percent_of_heat_carrying_phonons_scattering": 16, "tunnelling_percent_of_conductivity": 6}, "ground_state": {"method": "r²SCAN+rVV10", "program": "dft", "energy_above_hull_meV_per_atom": 11, "magnetic_order": "none"}, "notes_on_the_results": {"notes": ["The conductivity would be 20% higher without four-phonon scattering, and 2% lower in the relaxation-time approximation.", "Our own correction for the longest sound waves, which phono3py's mesh samples poorly, gives 10% of the conductivity.", "The grains' walls are taken to scatter every phonon. The conductivity in grains includes 0.13 W/(m K) of tunnelling, which was calculated again with the walls' scattering added to the modes' widths. The values by axis within one grain include tunnelling.", "Tunnelling isn't calculated again for the mean values without four-phonon scattering and with one isotope of each element, but is held at 0.13 W/(m K).", "By the fitted force constants, the lowest optical mode at Γ is 41 cm⁻¹, moving the atoms mostly perpendicular to c, with 63% of its kinetic energy on Te (39% on Te1 and 25% on Te2), 18% on In and 12% on Ga; and the lowest mode of the waves that double the cell, at Z, is 25 cm⁻¹, moving the atoms mostly perpendicular to c, with 70% of its kinetic energy on Te (48% on Te2 and 21% on Te1) and 19% on Ga. Under 40 cm⁻¹ the fit can be off by tens of cm⁻¹, and can hide a weak instability. A mode can be low because its atoms are heavy, so these shares needn't show which atom is held most loosely.", "A separate calculation of its harmonic spectrum, by frozen waves, found no imaginary mode at its own wavevectors."]}, "run_times": {"this_property": ["Drawing of randomly displaced supercells: 1 s on 4 vCPUs (Intel Xeon).", "r²SCAN+rVV10 single point, 104 runs: from 8 s (56 atoms, 3 k-points) to 1.8 min (70 atoms, 2×2×2 k-mesh) on 16 vCPUs, summing to 53 min.", "r²SCAN DFPT permittivity and Born charges with their ground state (14 atoms, 100 k-points, further k-points of its own for the field's response): 2.4 min on 16 vCPUs (Intel Xeon).", "phono3py and FourPhonon, phonon Boltzmann transport with three-phonon scattering and randomly sampled four-phonon processes, after a fit of force constants to given forces (14 atoms, 605 three-phonon q-points): 3.3 min on 16 vCPUs (AMD EPYC).", "Together these used 16 vCPU-hours."]}}